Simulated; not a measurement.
{"formula": "C9H3BCl4F2N2", "space_group": "P-1", "property": "refractive index and optical absorption", "method": {"name": "r²SCAN+rVV10 by independent particles, moved to HSE06's gap, without excitons, local fields, phonons or spin–orbit coupling", "program": "dft", "known_error": "In our tests on three crystals of molecules or rare-gas atoms the refractive index was 6 to 9% too high, partly because their relaxed cells are denser than the measured ones."}, "notes": ["Local fields, which are strong in a molecule or a molecular ion, would lower the index most along its bonds, and can halve the birefringence.", "The onsets rest on HSE06's gap, which is too narrow in such crystals, and leave out excitons, which lower a real edge and so take back much of that error, or reverse it. In our two tests, that gap lay 0.3 and 0.4 eV above the measured edge of absorption.", "Coordinates of k are in the reciprocal axes of the conventional cell."], "caution": "The crystal's structure or ground state is in some doubt; see the notes after the results.", "values": {"refractive_index_at_long_wavelengths": 2.0, "electronic_permittivity": 4.14, "refractive_index_at_589_nm": 2.76, "refractive_index_at_589_nm_by_polarisation": {"at 64° from a": 1.58, "at 25° from b": 2.12, "at 44° from c": 4.58}, "birefringence_at_long_wavelengths": 0.969, "birefringence_at_589_nm": 3.001, "abbe_number": null, "onset_of_direct_absorption_at_1_per_μm_eV": 2.08, "onset_above_band_gap_eV": 0.09, "onset_of_direct_absorption_at_10_per_μm_eV": 2.19, "direct_absorption_at_589_nm_per_μm": 1.7, "efficiency_of_an_ideal_solar_cell_0.5_μm_thick_by_direct_absorption_percent": 20.2}, "structure": {"cell": {"a": 7.558, "b": 8.135, "c": 11.067, "alpha": 68.74, "beta": 87.48, "gamma": 63.17}, "sites": [["C", "2i", 0.0251, 0.2131, 0.1805], ["C", "2i", 0.1105, 0.8437, 0.7508], ["C", "2i", 0.1121, 0.1809, 0.071], ["C", "2i", 0.1773, 0.8003, 0.6417], ["C", "2i", 0.1903, 0.6807, 0.4897], ["C", "2i", 0.2239, 0.3511, 0.1389], ["C", "2i", 0.238, 0.2671, 0.0453], ["C", "2i", 0.3124, 0.8431, 0.5607], ["C", "2i", 0.3189, 0.768, 0.4659], ["H", "2i", 0.0859, 0.1036, 0.0185], ["H", "2i", 0.1576, 0.6077, 0.436], ["H", "2i", 0.3918, 0.9197, 0.5712], ["B", "2i", 0.0456, 0.3756, 0.3434], ["N", "2i", 0.0969, 0.3177, 0.2209], ["N", "2i", 0.1055, 0.7006, 0.5958], ["Cl", "2i", 0.1941, 0.9744, 0.8006], ["Cl", "2i", 0.3414, 0.4807, 0.1479], ["Cl", "2i", 0.3862, 0.2726, 0.9254], ["Cl", "2i", 0.4582, 0.778, 0.3401], ["F", "2i", 0.04, 0.4198, 0.6947], ["F", "2i", 0.2184, 0.2832, 0.4317]], "relaxed_in": "r²SCAN+rVV10", "starting_structure": "a measured one from the Crystallography Open Database"}, "ground_state": {"method": "r²SCAN+rVV10", "program": "dft", "energy_above_hull_meV_per_atom": 209, "magnetic_order": "none"}, "notes_on_the_results": {"notes": ["Every transition is moved up by 0.51 eV, which makes the least direct gap 2.04 eV, as in HSE06. The band gap in HSE06 is 2.00 eV, and without phonons nothing is absorbed between the two.", "The transition across r²SCAN+rVV10's least direct gap, at the zone-boundary point k = (0.5, 0.5, 0.5), is forbidden or nearly so: its Kane energy 2|p|²/m is under 0.01 eV. The first transition at that point whose mean Kane energy is 1 eV or more lies 0.15 eV higher.", "Some polarisation reaches 1 per μm at 2.05 eV, and at 2.36 eV all of them do, a spread of 0.30 eV. The first polarisation lies at 39° from c and the last at 40° from a, 87° apart.", "Up to 9 eV, the mean ε₂, smoothed by 0.1 eV, has 6 peaks, of which the lowest in energy and the most prominent are 8.9 at 2.4 eV, 2.1 at 3.2 eV, 2.1 at 5.5 eV and 2.0 at 6.6 eV.", "Light of 589 nm lies above the direct gap, so the index there is the real part of a complex one, which we haven't tested and which can change fast with the wavelength. The mean index doesn't rise from 656 nm to 486, where it is 2.35 and 1.92, so it has no Abbe number.", "The mean indices, the absorption, its onsets and the efficiency are from n and k averaged over the three principal polarisations, whose permittivities are the eigenvalues of the complex tensor. The electronic permittivity is the mean of those eigenvalues in the static limit, and so needn't be the mean index squared. At 589 nm the three polarisations have indices of 1.58, 2.12 and 4.58, and coefficients 4πk/λ of 0.15, 0.22 and 4.8 per μm. The onsets that are given for single polarisations are for linear ones, which needn't be these. Where the polarisations differ much, a real film or powder can be far from their mean, depending on its grains' size and orientation.", "Sunlight (AM1.5G) offers 14.7 mA/cm² above the band gap of 2.00 eV, of which a film 500 nm thick on a mirror, with no reflection at its front, absorbs 13.0. With only the radiative loss of a perfect absorber with that gap, a film's efficiency would be 20.2%.", "The remaining notes are on the crystal's structure and ground state.", "In our tests on crystals of molecules, so narrow a gap in r²SCAN+rVV10 was typically 25 to 40% narrower than HSE06's, which may itself be too narrow."]}, "run_times": {"this_property": ["HSE06 single point with band energies (42 atoms, 24 k-points, bands at 5 k-points): 57 s on 32 vCPUs (Intel Xeon).", "r²SCAN+rVV10 single point with independent-particle optics (42 atoms, 32 k-points, 216 bands, k·p interpolation between the k-points): 39 s on 16 vCPUs (AMD EPYC).", "r²SCAN+rVV10 single point with independent-particle optics (42 atoms, 32 k-points, 1 k-point for the optics, 59 empty bands): 34 s on 16 vCPUs (AMD EPYC).", "Together these used 50 vCPU-minutes."]}}